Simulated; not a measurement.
{"formula": "ZnC", "space_group": "P-3m1", "property": "band gap", "method": {"name": "HSE06, without phonons or spin–orbit coupling", "program": "dft", "known_error": "In our tests HSE06 closed several narrow gaps, of up to 0.3 eV, and an optical one of 0.75 eV. A zero can also be false where the real crystal has a lower symmetry."}, "structure": {"cell": {"a": 2.478, "c": 9.581}, "sites": [["Zn", "2d", "1/3", "2/3", 0.1359], ["C", "2d", "1/3", "2/3", 0.5]], "relaxed_in": "r²SCAN+rVV10", "starting_structure": "a calculated one from the Alexandria database"}, "values": {"band_gap_eV": 0.0}, "ground_state": {"method": "r²SCAN+rVV10", "program": "dft", "energy_above_hull_meV_per_atom": 85, "band_gap_eV": 0.0, "magnetic_order": "none"}, "run_times": {"this_property": ["HSE06 single point with band energies (4 atoms, 363 k-points, bands at 3 k-points): 12 s on 16 vCPUs (AMD EPYC)."]}}